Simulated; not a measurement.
{"formula": "La6CS5", "space_group": "C2/m", "property": "band gap", "method": {"name": "HSE06, without phonons or spin–orbit coupling", "program": "dft", "known_error": "In our tests HSE06 closed several narrow gaps, of up to 0.3 eV, and an optical one of 0.75 eV. A zero can also be false where the real crystal has a lower symmetry."}, "notes": ["The calculation keeps the crystal's symmetry, so it could miss a gap that needs orbitals or charges to order, or atoms to pair."], "structure": {"cell": {"a": 7.158, "b": 12.385, "c": 7.167, "beta": 109.45}, "sites": [["La", "4i", 0.2326, 0, 0.7657], ["La", "8j", 0.2335, 0.1558, 0.2339], ["C", "2a", 0, 0, 0], ["S", "2d", 0, 0.5, 0.5], ["S", "4g", 0, 0.3335, 0], ["S", "4h", 0, 0.1712, 0.5]], "relaxed_in": "r²SCAN", "starting_structure": "a calculated one from the Alexandria database"}, "values": {"band_gap_eV": 0.0}, "ground_state": {"method": "r²SCAN", "program": "dft", "energy_above_hull_meV_per_atom": 0, "band_gap_eV": 0.0, "magnetic_order": "none"}, "run_times": {"this_property": ["HSE06 single point with band energies (12 atoms, 63 k-points, bands at 12 k-points): 7.0 min on 16 vCPUs (AMD EPYC)."]}}